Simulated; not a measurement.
{"formula": "HfFePdAl", "space_group": "F-43m", "property": "magnetic ground state among collinear orders", "method": {"name": "r²SCAN", "program": "dft", "known_error": "On metals of V to Ni other than oxides and halides in our tests, it told rightly whether a magnet has a net moment or is an antiferromagnet in 82 of 96, made strong magnets' net moments 14% too large on average, and gave moments to 13 of 22 that have no magnetic order. Its competing phases and elements may have used any of our builds. Put on one zero, their energies agreed within 0.13 meV per atom in nine of ten, but about one magnetic run in fifty ended in another state."}, "notes": ["The moments are spins alone, and a site's is that within a sphere whose radius is about 0.4 of its atom's shortest bond.", "The values with spin–orbit coupling rest on a further run, with no atom moved and the spins started along c. All the others leave it out.", "r²SCAN puts the magnetic metals Cr, Fe and Co too low in energy beside many of their compounds, so one that has been made can seem unstable, most of all where that element is among its competing phases.", "Plain r²SCAN's moments in the antiferromagnetic metals that we tested were about right where the measured ones are large, but 1 to 2 μB too high where those are about 2 μB or less. Plain r²SCAN also gives moments, small or large, to many metals that have no magnetic order."], "caution": "Some of these results are doubtful; see the notes after them.", "structure": {"cell": {"a": 6.245}, "sites": [["Hf", "4a", 0, 0, 0], ["Fe", "4c", 0.25, 0.25, 0.25], ["Pd", "4d", 0.75, 0.75, 0.75], ["Al", "4b", 0.5, 0.5, 0.5]], "relaxed_in": "r²SCAN", "starting_structure": "a calculated one from the Open Quantum Materials Database"}, "values": {"magnetic_order": "antiferromagnetic", "kind_of_order_is_decided_in_this_method": true, "net_moment_μB_per_formula_unit": 0.0, "site_moments_μB": {"Fe": [1.9, -1.9], "Pd": [0.06, -0.06]}, "with_spin_orbit": {"sizes_of_spin_moments_μB": {"Fe": 1.9}}, "without_it_on_the_same_k_points": {"sizes_of_spin_moments_μB": {"Fe": 1.9}}, "list_of_orders": [{"order": "the ground state's order (spins opposed in 2/3 of the Fe–Fe pairs at 4.40 Å and none at 6.23 Å)", "energy_meV_per_magnetic_atom": -80}, {"order": "spins opposed in 2/3 of the Fe–Fe pairs at 4.40 Å and 1/3 at 6.23 Å", "energy_meV_per_magnetic_atom": -40}, {"order": "parallel spins (1.3 μB on Fe)", "energy_meV_per_magnetic_atom": 0}, {"order": "spins opposed in half of the Fe–Fe pairs at 4.40 Å and all at 6.23 Å", "energy_meV_per_magnetic_atom": 55}]}, "ground_state": {"method": "r²SCAN", "program": "dft", "energy_above_hull_meV_per_atom": 101}, "notes_on_the_results": {"notes": ["By their coarse meshes of k-points, the list's energies can be several meV off.", "Spins are opposed in 2/3 of the Fe–Fe pairs at 4.42 Å and in none at 6.25 Å. The spins form alternating (100) layers, 3.1 Å apart.", "This is the lowest state found from nine collinear starts. The list's distances and energies, per Fe, are from rougher runs with fewer k-points, on the structure relaxed from parallel spins. With the two compared states relaxed and with the full k-points, this state lies 84 meV per Fe below parallel spins. The list leaves out the state without moments, which lies at +317.", "In its magnetic order, a distortion strains the crystal by up to 0.2%, which is averaged out in the structure that is given."]}}